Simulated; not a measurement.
{"formula": "Na3AgCl4", "space_group": "I4/mmm", "property": "electric field gradients and quadrupole couplings", "method": {"name": "r²SCAN", "program": "dft", "known_error": "In our tests on 74 crystals, 83 quadrupole couplings of various elements lay typically 10% from the measured ones, and within 25% four times in five, though small ones can be far off."}, "notes": ["The gradients are for atoms at rest. Vzz is the tensor's principal value of largest size. A coupling is the size of eQVzz/h, for the isotope's tabulated quadrupole moment Q (Stone, IAEA, INDC(NDS)-0833, 2021). A site's number counts its element's sites in the structure's order.", "The remaining notes are on the crystal's structure and ground state.", "r²SCAN puts Cu's and Ag's filled d levels too high, so such a compound's gap is typically 1 to 2 eV too narrow, and can close."], "values": {"sites": {"Na1": {"Vzz_1e21_V_per_m2": 0.058, "asymmetry": 0.0, "isotope": "23Na", "quadrupole_coupling_size_MHz": 0.146, "highest_NQR_line_MHz": 0.073}, "Na2": {"Vzz_1e21_V_per_m2": 0.018, "asymmetry": 0.0, "isotope": "23Na", "quadrupole_coupling_size_MHz": 0.045, "highest_NQR_line_MHz": 0.023}, "Ag": {"Vzz_1e21_V_per_m2": -0.47, "asymmetry": 0.0}, "Cl1": {"Vzz_1e21_V_per_m2": 4.88, "asymmetry": 0.02, "Vzz_axis": "at right angles to c (towards a neighbouring Ag)", "isotope": "35Cl", "quadrupole_coupling_size_MHz": 9.64, "highest_NQR_line_MHz": 4.82}, "Cl2": {"Vzz_1e21_V_per_m2": 2.56, "asymmetry": 0.0, "Vzz_axis": "along c (along its bonds to Ag and Na)", "isotope": "35Cl", "quadrupole_coupling_size_MHz": 5.05, "highest_NQR_line_MHz": 2.53}}}, "structure": {"cell": {"a": 5.588, "c": 11.186}, "sites": [["Na", "2a", 0, 0, 0], ["Na", "4d", 0, 0.5, 0.25], ["Ag", "2b", 0, 0, 0.5], ["Cl", "4c", 0, 0.5, 0], ["Cl", "4e", 0, 0, 0.2509]], "relaxed_in": "r²SCAN", "starting_structure": "a calculated one from the Alexandria database"}, "ground_state": {"method": "r²SCAN", "program": "dft", "energy_above_hull_meV_per_atom": 1, "magnetic_order": "none"}, "notes_on_the_results": {"notes": ["By Löwdin's projections, Cl1's p orbital along the axis of Vzz holds 1.86 electrons, and the two across it 1.93 each on average; Cl2's p orbital along the axis of Vzz holds 1.89 electrons, and the two across it 1.93 each on average. These counts move charge from anions to cations, so they compare only between sites with like neighbours, and to about 0.03 electron. In our tests an imbalance of under 0.2 electron followed the gradient poorly."]}, "run_times": {"this_property": ["r²SCAN single point with electric field gradients (8 atoms, 245 k-points): 11 s on 4 vCPUs (Intel Xeon).", "r²SCAN single point (8 atoms, 245 k-points): 14 s on 4 vCPUs (Intel Xeon).", "Together these used 1.7 vCPU-minutes."]}}